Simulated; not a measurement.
{"series": "Core levels after adsorption of fluorinating gases on bare NiSi(010), in the setting Pnma, whose b is the shortest axis", "what_changes": "the gas", "about": "These values are gathered from the members' own records, and the series may have further members that aren't given here. A pair of members is compared in the methods that have both. The methods disagree on it if two put it in opposite orders, each by more than any stated margin, and it's otherwise too close to tell if one is within that margin. Signs are counted likewise. A percentage is null where the mean size is within the margin. Agreement between methods doesn't show that they're right.", "quantities": [{"quantity": "shift of the named atom's line from the free molecule's, in eV", "methods_and_checks": ["Plane-wave PAW DFT in VASP 6.6.1, as the difference of total energies with and without a core hole, corrected on a surface for the hole's periodic images. Each functional takes the same structure, which r²SCAN+rVV10 in our DFT code relaxed, mostly from a learned potential's proposal. Each element's binding energies are tied to one measured line, so the functionals' agreement on their size shows little, and it's their changes between members that test them. The runs have a frozen core, and on our test molecules r²SCAN's 2p shifts of Al, Si, P and S were on average 6 to 7% larger than all-electron PySCF's, by up to 0.6 eV, and some metals' were off by as large a share or more. A small shift whose initial- and final-state parts nearly cancel can be off by a larger one. A member with unlike atoms of an element gives the sort that its note names. Unless the quantity names an element, that atom can be of another element from one member to the next, as the one that binds comes first. Outside metals each face has its own zero, its vacuum level, so a change of binding energy between faces includes that of their potentials, and spectra wouldn't show it as it stands. Members can differ in their site and coverage, and their own records have the known errors."], "members": [{"member": "NF3", "note": "1s of N in NF3, bonded to 3 F, and to Ni of the surface; counted from free NF3's N bonded to 3 F; its sort is unchecked against measurements", "r²SCAN": -4.11, "RPBE": -4.33, "PBEsol": -4.22}, {"member": "SF4", "note": "2p3/2 of S in SF4, bonded to 4 F, and to 2 Si of the surface; counted from free SF4's S bonded to 4 F; its sort is unchecked against measurements", "r²SCAN": -5.73, "RPBE": -5.69, "PBEsol": -5.58}], "agreement": {"margin": 0.1, "all methods": {"on_each_member's_sign": {"agree": 2, "disagree": 0}, "on_each_pair's_order": {"agree": 1, "disagree": 0}}, "RPBE against r²SCAN": {"on_each_member's_sign": {"agree": 2, "disagree": 0}, "on_each_pair's_order": {"agree": 1, "disagree": 0}, "mean_difference": -0.09, "mean_absolute_difference_as_percent_of_the_mean_size": 2.6, "mean_absolute_difference_in_changes_between_members_as_percent_of_their_mean_size": 16.0}, "PBEsol against r²SCAN": {"on_each_member's_sign": {"agree": 2, "disagree": 0}, "on_each_pair's_order": {"agree": 1, "disagree": 0}, "mean_difference": 0.02, "mean_absolute_difference_as_percent_of_the_mean_size": 2.6, "mean_absolute_difference_in_changes_between_members_as_percent_of_their_mean_size": 16.0}}}, {"quantity": "F 1s binding energy from the Fermi level, in eV", "methods_and_checks": ["Plane-wave PAW DFT in VASP 6.6.1, as the difference of total energies with and without a core hole, corrected on a surface for the hole's periodic images. Each functional takes the same structure, which r²SCAN+rVV10 in our DFT code relaxed, mostly from a learned potential's proposal. Each element's binding energies are tied to one measured line, so the functionals' agreement on their size shows little, and it's their changes between members that test them. The runs have a frozen core, and on our test molecules r²SCAN's 2p shifts of Al, Si, P and S were on average 6 to 7% larger than all-electron PySCF's, by up to 0.6 eV, and some metals' were off by as large a share or more. A small shift whose initial- and final-state parts nearly cancel can be off by a larger one. A member with unlike atoms of an element gives the sort that its note names. Unless the quantity names an element, that atom can be of another element from one member to the next, as the one that binds comes first. Outside metals each face has its own zero, its vacuum level, so a change of binding energy between faces includes that of their potentials, and spectra wouldn't show it as it stands. Members can differ in their site and coverage, and their own records have the known errors."], "members": [{"member": "NF3", "note": "1s of F in NF3, bonded to N; its sort is unchecked against measurements", "r²SCAN": 686.48, "RPBE": 686.36, "PBEsol": 686.42}, {"member": "SF4", "note": "1s of F in SF4, bonded to S, and to Ni of the surface; its sort is unchecked against measurements", "r²SCAN": 683.9, "RPBE": 683.83, "PBEsol": 683.96}], "agreement": {"margin": 0.1, "all methods": {"on_each_member's_sign": {"agree": 2, "disagree": 0}, "on_each_pair's_order": {"agree": 1, "disagree": 0}}, "RPBE against r²SCAN": {"on_each_member's_sign": {"agree": 2, "disagree": 0}, "on_each_pair's_order": {"agree": 1, "disagree": 0}, "mean_difference": -0.095, "mean_absolute_difference_as_percent_of_the_mean_size": 0.0, "mean_absolute_difference_in_changes_between_members_as_percent_of_their_mean_size": 1.9}, "PBEsol against r²SCAN": {"on_each_member's_sign": {"agree": 2, "disagree": 0}, "on_each_pair's_order": {"agree": 1, "disagree": 0}, "mean_difference": 0.0, "mean_absolute_difference_as_percent_of_the_mean_size": 0.0, "mean_absolute_difference_in_changes_between_members_as_percent_of_their_mean_size": 4.7}}}, {"quantity": "shift from the substrate's own line, of a surface atom that the species has changed, in eV", "methods_and_checks": ["Plane-wave PAW DFT in VASP 6.6.1, as the difference of total energies with and without a core hole, corrected on a surface for the hole's periodic images. Each functional takes the same structure, which r²SCAN+rVV10 in our DFT code relaxed, mostly from a learned potential's proposal. Each element's binding energies are tied to one measured line, so the functionals' agreement on their size shows little, and it's their changes between members that test them. The runs have a frozen core, and on our test molecules r²SCAN's 2p shifts of Al, Si, P and S were on average 6 to 7% larger than all-electron PySCF's, by up to 0.6 eV, and some metals' were off by as large a share or more. A small shift whose initial- and final-state parts nearly cancel can be off by a larger one. A member with unlike atoms of an element gives the sort that its note names. Unless the quantity names an element, that atom can be of another element from one member to the next, as the one that binds comes first. Outside metals each face has its own zero, its vacuum level, so a change of binding energy between faces includes that of their potentials, and spectra wouldn't show it as it stands. Members can differ in their site and coverage, and their own records have the known errors."], "members": [{"member": "NF3", "note": "2p3/2 of surface Ni bonded to 4 Si, and to N of the species; its sort is unchecked against measurements", "r²SCAN": -0.72, "RPBE": -0.69, "PBEsol": -0.66}, {"member": "SF4", "note": "2p3/2 of surface Ni bonded to 4 Si, and to F of the species; its sort is unchecked against measurements", "r²SCAN": -0.93, "RPBE": -0.92, "PBEsol": -0.91}], "agreement": {"margin": 0.1, "all methods": {"on_each_member's_sign": {"agree": 2, "disagree": 0}, "on_each_pair's_order": {"agree": 1, "disagree": 0}}, "RPBE against r²SCAN": {"on_each_member's_sign": {"agree": 2, "disagree": 0}, "on_each_pair's_order": {"agree": 1, "disagree": 0}, "mean_difference": 0.02, "mean_absolute_difference_as_percent_of_the_mean_size": 2.4, "mean_absolute_difference_in_changes_between_members_as_percent_of_their_mean_size": 9.5}, "PBEsol against r²SCAN": {"on_each_member's_sign": {"agree": 2, "disagree": 0}, "on_each_pair's_order": {"agree": 1, "disagree": 0}, "mean_difference": 0.04, "mean_absolute_difference_as_percent_of_the_mean_size": 4.8, "mean_absolute_difference_in_changes_between_members_as_percent_of_their_mean_size": 19.0}}}]}